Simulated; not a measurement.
{"formula": "IrBrCl6", "space_group": "C2/c", "property": "band gap", "method": {"name": "HSE06, without phonons or spin–orbit coupling", "program": "The DFT code (and the DFT code for the ground state's spin–orbit coupling)", "known_error": "In our one test on a magnet of a 4d or 5d metal HSE06's gap was about 2 eV wider than the measured one, and in 44 magnetic insulators of 3d metals it missed by 0.7 eV on average."}, "notes": ["Whether the gap is direct is judged in the zone of the magnetic cell, which is twice as large as the crystal's primitive cell and folds its bands.", "Spin–orbit coupling, which is left out, may change this gap.", "An atomic sphere holds only a third to three quarters of a 4d or 5d ion's spin.", "The remaining notes are on the crystal's structure and ground state.", "The magnetic orders were compared without spin–orbit coupling, which is strong on Ir, and can change which is lowest.", "r²SCAN+rVV10 can choose the wrong magnetic order, or give one to a crystal that really has none."], "caution": "The crystal's structure or ground state is in some doubt; see the notes after the results.", "structure": {"cell": {"a": 10.433, "b": 6.563, "c": 12.707, "beta": 110.27}, "sites": [["Ir", "4c", 0.25, 0.25, 0], ["Br", "4e", 0, 0.4576, 0.25], ["Cl", "8f", 0.0292, 0.2503, -0.0065], ["Cl", "8f", 0.187, 0.0678, 0.8355], ["Cl", "8f", 0.2145, 0.5549, 0.9007]], "relaxed_in": "r²SCAN+rVV10", "starting_structure": "a calculated one from the Alexandria database"}, "values": {"band_gap_eV": 0.88, "gap_type": "indirect", "least_direct_gap_eV": 0.95, "band_gap_with_spin_orbit_eV": null, "sizes_of_the_largest_moments_within_atomic_spheres_μB": {"Ir": 0.9, "Cl": 0.15}}, "ground_state": {"method": "r²SCAN+rVV10", "program": "The DFT code, and the DFT code for spin–orbit coupling, in r²SCAN's locally collinear form", "energy_above_hull_meV_per_atom": 26, "band_gap_eV": 0.18, "band_gap_with_spin_orbit_eV": 0.21, "magnetic_order": "antiferromagnetic"}, "notes_on_the_results": {"notes": ["HSE06 with spin–orbit coupling isn't set up here for magnets. The change that the coupling makes in r²SCAN+rVV10 would leave a gap of 0.91 eV, but what it does to this partly filled shell there needn't hold in HSE06.", "The remaining notes are on the crystal's structure and ground state.", "The crystal's relaxation moved far from the starting structure.", "The two runs' gaps are 0.21 eV with the coupling and 0.18 eV without it. The gap with the coupling is given as it stands, so its difference from the ground state's own gap includes the change of PAW data. With the coupling, single spins ended up to 54° from their starting order and axis, so its changes include that.", "With spin–orbit coupling, Ir's spin density can point many ways within each atom, and r²SCAN has no unique form for that. The run with it takes the locally collinear form, which follows the spin's direction at each point. The gap and Ir's spin can depend strongly on that choice, and on the code. The projected form, which is the DFT code's default and takes only the spin along one axis, tends to give narrower gaps, and the multicollinear form wider ones. None is known to be the most accurate."]}, "run_times": {"this_property": ["HSE06 single point with band energies, 3 runs (32 atoms, 12 k-points, spin-polarised): from 61 s to 2.8 min (both of those: bands at 8 k-points) on 32 vCPUs, summing to 5.1 min.", "PBEsol+U single point, 5 runs (32 atoms, 9 k-points, spin-polarised): 20 to 33 s each on 4 vCPUs (Intel Xeon), summing to 2.1 min.", "PBEsol+U search for the lowest filling of the orbitals (32 atoms, 9 k-points, spin-polarised, light settings): 3.0 min on 4 vCPUs (Intel Xeon).", "Together these used 3.1 vCPU-hours."]}}